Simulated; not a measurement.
{"formula": "Fe4Ni15Ge", "space_group": "P4/mmm", "property": "magnetic ground state among collinear orders", "method": {"name": "r²SCAN", "program": "dft", "known_error": "On metals of V to Ni other than oxides and halides in our tests, it told rightly whether a magnet has a net moment or is an antiferromagnet in 82 of 96, made strong magnets' net moments 14% too large on average, and gave moments to 13 of 22 that have no magnetic order. Its competing phases and elements may have used any of our builds. Put on one zero, their energies agreed within 0.13 meV per atom in nine of ten, but about one magnetic run in fifty ended in another state."}, "notes": ["The moments are spins alone, and a site's is that within a sphere whose radius is about 0.4 of its atom's shortest bond.", "A label such as Fe1 counts that element's sites, in the structure's order.", "Moments that are too large can reverse the polarisation's sign, as they do in iron.", "r²SCAN puts the magnetic metals Cr, Fe and Co too low in energy beside many of their compounds, so one that has been made can seem unstable, most of all where that element is among its competing phases.", "In our tests r²SCAN made most magnetic metals' net moments too large, a few by over half. A weak moment can be several times too large, and even a large one may not be real."], "caution": "Some of these results are doubtful; see the notes after them.", "structure": {"cell": {"a": 3.521, "c": 17.589}, "sites": [["Fe", "2g", 0, 0, 0.2012], ["Fe", "2g", 0, 0, 0.4002], ["Ni", "1c", 0.5, 0.5, 0], ["Ni", "2e", 0, 0.5, 0.5], ["Ni", "2h", 0.5, 0.5, 0.2007], ["Ni", "2h", 0.5, 0.5, 0.4003], ["Ni", "4i", 0, 0.5, 0.1019], ["Ni", "4i", 0, 0.5, 0.3007], ["Ge", "1a", 0, 0, 0]], "relaxed_in": "r²SCAN", "starting_structure": "a calculated one from the Alexandria database"}, "values": {"magnetic_order": "ferromagnetic", "kind_of_order_is_decided_in_this_method": false, "net_moment_μB_per_formula_unit": 22.26, "magnetisation_T": 1.19, "site_moments_μB": {"Fe1": 3.21, "Fe2": 3.2, "Ni1": 0.37, "Ni2": 0.81, "Ni3": 0.8, "Ni4": 0.8, "Ni5": 0.59, "Ni6": 0.81}, "spin_polarisation_at_fermi_level_percent": -52, "list_of_orders": [{"order": "parallel spins", "energy_meV_per_magnetic_atom": 0}, {"order": "spins opposed in none of the Fe1–Fe2 pairs at 3.50 Å, none of the Fe2–Fe2 pairs at 3.52 Å, none of the Fe1–Fe1 pairs at 3.52 Å and all at 7.08 Å", "energy_meV_per_magnetic_atom": 1.6}, {"order": "spins opposed in none of the Fe1–Fe2 pairs at 3.50 Å, 1/5 of the Fe2–Fe2 pairs at 3.52 Å, none of the Fe1–Fe1 pairs at 3.52 Å and none at 7.08 Å", "energy_meV_per_magnetic_atom": 24}, {"order": "spins opposed in all of the Fe1–Fe2 pairs at 3.50 Å, none of the Fe2–Fe2 pairs at 3.52 Å, none of the Fe1–Fe1 pairs at 3.52 Å and none at 7.08 Å", "energy_meV_per_magnetic_atom": 52}]}, "ground_state": {"method": "r²SCAN", "program": "dft", "energy_above_hull_meV_per_atom": 7}, "notes_on_the_results": {"notes": ["By their coarse meshes of k-points, the list's energies can be several meV off.", "The polarisation is averaged over about 0.1 eV, and is negative since it favours the minority spin.", "The magnetic order is undecided, since the lowest states are too close to rank with confidence. One of them has opposed spins and no net moment, and the values are for another.", "This is the lowest state found from 27 collinear starts. The list's distances and energies, per magnetic atom, are from rougher runs with fewer k-points, on the structure relaxed from parallel spins. With the two compared states relaxed and with the full k-points, the best other state lies 2.7 meV per magnetic atom higher. The list leaves out further states, from +28 up. The atoms that count as magnetic here are all of the Fe and 93% of the Ni."]}}